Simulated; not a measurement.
{"what": "The least recoil energy that knocks SiF off a surface, as in sputtering and in the ion step of plasma atomic layer etching", "surface": "a rearranged form of amorphous SiO₂ with F", "kick": "It's given to the group SiF, led by its Si, along the outward normal. All its atoms get the same velocity, whereas a real collision usually hits one. Of a recoil of the Si alone, only 60% would be the motion of the group as a whole, so its threshold could be quite different.", "series": "Other records change the material, its ending, the modifier, its coverage, the kicked atoms or the angle.", "method": "Born–Oppenheimer molecular dynamics in plane-wave PAW DFT, with r²SCAN in VASP, a cutoff of 400 eV and no dipole correction. It has Γ alone, Gaussian smearing of 0.08 eV, whose free energy it follows, and the PAW files F, H, O and Si.", "search": "The kicked atoms are given one common velocity, and the rest start still, at 0 K. Velocity Verlet moves them on VASP's forces, with no thermostat and a time step that keeps each move under about 0.1 Å. As bonds stretch, the electrons are solved again from spin-polarised starts, and a lower state is taken. A trial near the threshold then goes back to about where that state became the lower. The energy that it still gains is added to the outward motion of the kicked atoms and their ligands. A trial ends once the leading atom has turned back, or has come clear, with whatever it carries, by 2.5 Å more than the covalent radii's sum and at least 4 Å, or by 0.8 Å less once it's over the whole slab and pulled by under 0.2 eV/Å. One that does neither in 1.6 ps or 700 steps, or that nears the slab's next image, counts as not leaving. One that is clear counts as leaving if it has energy to spare. That is its kinetic energy along the normal, less the binding that remains and the numerical drift of the total energy, of which a hot molecule, or one with atoms that weren't kicked, is charged only its rise's share. The binding comes from the slab and the fragment calculated apart, each neutral and as it stands. Kicks are tried until one that takes it off and one that doesn't lie within 6%. That assumes that a stronger kick never does less, which can fail where the atom runs into others or can take them with it. Where that seemed likely, a weaker kick was tried too.", "limits": "This is one site and one direction, and counts only the first flight. What leaves is taken to be neutral, and the electrons stay in their lowest state that was found. Their total spin is free to change, which a real flight may be too quick for, and would then cost more. There are no vibrations, which would spread the threshold, and no spin–orbit coupling, which would lower it for a heavy open-shell atom. It isn't the ion energy at which sputtering begins, since an ion passes on only part of its energy, and that has to be turned outwards.", "check_against_measurements": "Three thresholds in r²SCAN were checked against electron-beam damage. A threshold's largest part is the energy to free an atom, which was checked by 24 elements' cohesive energies, without zero-point or spin–orbit terms. In r²SCAN those are a mean of 0.36 eV (6%) off, and the differences between elements 0.51 eV (25%), of which 94% have the right sign. The three thresholds meet the marks that were set beforehand, and those differences miss theirs, of 20%. Neither check has a surface of this sort, so it's unchecked.", "slab": "F₆H₆O₅₄Si₂₉, over 145 Å². The slab was cut from a glass that the learned potential PET-MAD-S 1.6 quenched from the melt, and that r²SCAN+rVV10 relaxed to zero stress. Its lower part is held, and the cut bonds there are capped with H or OH. That potential chose which silanols to condense, and annealed the top, and r²SCAN+rVV10 then chose among several forms. F took the place of every silanol's OH, and one Si bears two. This is one patch of 1.5 nm² of one glass, whose sites differ from each other and from other patches'. It has strained small rings, and hollows about 5 Å deep. Its highest filled level lies at its back. All that, and any count in its name, describes the surface as it was first made. A further search with nothing added, on learned potentials and then in DFT, found a rearranged form, which is the start here. Its energy against the first, in eV a cell, is -1.61 in r²SCAN+rVV10, -1.81 in RPBE and -1.60 in rev-vdW-DF2. Back bonds broken: 3 Si–O. New ones: 3 Si–O. A real surface needn't have this form. Its lattice is r²SCAN+rVV10's, from our DFT code. Its free atoms were relaxed in r²SCAN in VASP, to a largest force of 0.04 eV/Å.", "threshold_in_r²SCAN": {"eV": 22.5, "between_eV": [21.93, 23.14], "found": "as the middle of those two kicks, to within 2.7%", "the_Si_leaves_just_above_it_as": "SiFO"}, "the_kicked_atoms": {"about": "In r²SCAN, before the kick. Bonds are judged by distance, up to 1.25 times the covalent radii's sum, but none is counted between a compound's cations, and only one for an H on a non-metal. Bader's charges scatter by about 0.1 e between like atoms.", "kicked_mass_Da": 47.1, "depth_of_the_Si_under_the_highest_atom_Å": 1.22, "bonds_to_the_rest_Å": {"Si–O": [1.61, 1.61, 1.61]}, "bonds_within_the_group_Å": {"Si–F": [1.57]}, "Bader_charges_e": {"the_kicked_Si": 3.25, "the_whole_group": 2.42, "mean_of_the_atoms_that_hold_it": {"O": -1.61}}, "the_slab's_gap_on_these_k_points_eV": 6.54}, "frozen_removal_energy": {"about": "The energy to take the kicked atoms far away with every atom frozen, theirs and the slab's, as single points on the r²SCAN structure. The slab and the free atoms are each neutral, and each the lowest that a few starting spins led to. The other methods start from r²SCAN's electronic states, and only rVV10 has long-range dispersion. Nothing relaxes, so it's more than a desorption energy.", "eV": {"r²SCAN": 16.31, "r²SCAN+rVV10": 16.44, "PBEsol": 16.34, "RPBE": 14.89, "HSE06": 16.18}, "the_methods": "agree that it costs energy", "spread_eV": 1.55, "spread_%_of_r²SCAN's": 9.5, "moments_in_r²SCAN_μB": {"free SiF": 1, "the slab that is left": 3.0}}, "trials_in_r²SCAN": [{"kick_eV": 21.93, "outcome": "the Si turned back", "after_fs": 126, "steps_calculated": 77, "highest_rise_of_the_group's_centre_Å": 3.33, "gained_by_changes_of_spin_state_eV": 0.03, "drift_of_the_total_energy_%_of_the_kick": 0.3}, {"kick_eV": 23.14, "outcome": "SiFO leaves", "after_fs": 163, "steps_calculated": 97, "highest_rise_of_the_group's_centre_Å": 4.82, "kinetic_energy_along_the_normal_eV": 0.83, "binding_that_remains_eV": -0.01, "spare_eV": 0.83, "gained_by_changes_of_spin_state_eV": 0.01, "drift_of_the_total_energy_%_of_the_kick": 0.0}], "the_slowest_flight_that_left": {"about": "In r²SCAN, after the kick of 23.14 eV. The rise, the kinetic energy and the pull are along the normal, for the centre of mass of the kicked atoms with any ligands that hung on them, less any that have broken away. Their moment is that within the PAW spheres, which hold only part of it.", "columns": ["fs", "rise_Å", "kinetic_energy_eV", "the_cell's_potential_energy_eV", "pull_back_eV_per_Å", "moment_μB"], "rows": [[5.57, 0.53, 20.16, 2.83, 9.05, 0.0], [11.29, 1.02, 15.23, 6.9, 10.72, 0.0], [18.46, 1.53, 10.39, 10.42, 7.29, 0.25], [26.48, 2.01, 7.37, 12.61, 6.02, 0.45], [37.3, 2.53, 4.3, 14.54, 5.37, 0.53], [50.9, 3.02, 2.31, 16.38, 2.9, 0.54], [72.21, 3.53, 0.62, 16.56, 3.79, 0.34], [102.9, 4.03, 0.47, 18.29, 3.32, 0.24], [136.59, 4.5, 0.41, 16.74, 1.73, 0.37]], "hardest_pull_eV_per_Å": 10.74, "at_a_rise_of_Å": 1.09, "as_SiFO_comes_clear": {"angle_from_the_normal_deg": 47, "kinetic_energy_of_its_sideways_motion_eV": 0.97, "kinetic_energy_of_its_rotation_and_vibration_eV": 1.7, "kinetic_energy_of_the_slab_eV": 5.97, "largest_move_of_an_atom_of_the_slab_Å": 1.6}}, "tests_of_the_method": {"The frozen removal energy in r²SCAN on a shifted 2×2 mesh": {"eV": 16.31, "difference_eV": 0.0, "difference_%": 0.0}}, "structure": {"about": "In Å, with atoms counted from 0.", "cell": [[12.048, 0.0, 0.0], [-0.184, 12.041, 0.0], [0.0, 0.0, 24.7]], "symbols": ["O", "Si", "Si", "Si", "O", "Si", "O", "O", "O", "O", "O", "O", "O", "O", "O", "O", "Si", "Si", "Si", "Si", "Si", "O", "O", "O", "O", "O", "H", "H", "O", "O", "H", "H", "H", "H", "Si", "Si", "O", "O", "O", "O", "O", "Si", "O", "O", "Si", "O", "O", "O", "Si", "O", "Si", "O", "Si", "Si", "Si", "Si", "O", "O", "O", "Si", "O", "O", "O", "O", "Si", "O", "O", "O", "O", "O", "O", "O", "O", "Si", "O", "Si", "O", "Si", "Si", "Si", "Si", "O", "O", "O", "F", "O", "F", "F", "Si", "Si", "O", "O", "F", "F", "F"], "positions": [[8.161, 3.645, 3.092], [6.606, 3.958, 3.436], [6.571, 8.685, 3.449], [0.771, 0.764, 3.654], [7.192, 10.182, 3.744], [9.444, 3.98, 4.027], [5.076, 8.57, 4.086], [7.549, 7.546, 4.092], [5.941, 2.668, 4.148], [2.237, 0.405, 4.21], [6.488, 5.182, 4.481], [9.145, 0.083, 4.704], [11.695, 0.874, 4.784], [9.067, 5.368, 4.81], [3.884, 10.753, 4.875], [9.703, 2.679, 4.951], [7.654, 6.183, 4.968], [7.948, 10.878, 5.0], [10.2, 1.178, 5.301], [4.285, 9.267, 5.312], [3.326, 0.06, 5.346], [8.806, 9.659, 5.647], [2.968, 8.441, 5.835], [6.863, 11.426, 6.101], [5.329, 9.28, 6.562], [2.308, 11.819, 6.685], [5.891, 4.253, 2.189], [6.495, 8.504, 2.0], [0.771, 2.226, 2.933], [0.269, 11.59, 2.618], [10.634, 4.226, 3.212], [2.94, 4.14, 3.884], [1.397, 2.37, 2.221], [11.44, 11.547, 2.236], [2.825, 4.303, 5.306], [5.243, 2.579, 5.617], [4.429, 1.192, 5.64], [2.623, 5.863, 5.619], [4.22, 3.782, 5.934], [1.6, 3.469, 5.967], [7.493, 6.422, 6.542], [2.891, 7.051, 6.657], [6.341, 2.725, 6.787], [10.255, 1.121, 6.925], [9.217, 9.654, 7.24], [4.375, 6.902, 7.329], [10.656, 10.292, 7.605], [11.473, 3.381, 7.422], [1.036, 3.305, 7.477], [9.207, 8.114, 7.678], [6.967, 11.531, 7.708], [8.822, 3.254, 7.591], [5.217, 8.209, 7.833], [7.999, 7.067, 7.921], [10.223, 2.47, 7.848], [7.419, 2.533, 7.948], [1.69, 7.07, 7.745], [7.725, 0.946, 8.079], [8.07, 10.42, 8.118], [2.079, 0.369, 8.142], [1.563, 1.901, 8.059], [0.675, 11.526, 8.739], [6.655, 7.805, 8.456], [1.51, 4.54, 8.412], [11.325, 10.768, 9.015], [5.561, 11.367, 8.481], [4.325, 8.819, 9.029], [8.701, 6.03, 8.944], [3.204, 12.405, 9.103], [6.953, 2.975, 9.435], [-0.42, 9.457, 9.917], [10.335, 2.117, 9.414], [10.241, 11.632, 9.856], [4.192, 9.124, 10.603], [11.452, 6.15, 8.806], [4.619, 11.9, 9.705], [10.129, 7.413, 10.699], [9.891, 0.982, 10.473], [10.118, 6.12, 9.735], [6.928, 1.924, 10.681], [1.767, 7.4, 11.524], [4.32, 10.718, 10.767], [5.617, 0.998, 10.505], [8.3, 1.051, 10.777], [6.775, 2.749, 12.01], [2.791, 8.589, 11.168], [10.179, 4.815, 10.623], [10.634, 1.226, 11.841], [1.027, 6.038, 8.81], [11.102, 8.605, 11.182], [0.343, 8.019, 11.952], [1.589, 6.388, 10.282], [10.286, 9.51, 12.176], [5.361, 8.419, 11.395], [2.326, 6.588, 12.748]], "held_atoms": [0, 1, 2, 3, 4, 5, 6, 7, 8, 9, 10, 11, 12, 13, 14, 15, 16, 17, 18, 19, 20, 21, 22, 23, 24, 25, 26, 27, 28, 29, 30, 31, 32, 33], "kicked_atoms": [80, 94], "direction_of_the_kick": [0, 0, 1], "moves_of_over_0.2_Å_by_the_end_of_the_trial_at_23.14_eV": {"O 39": [0.03, 0.08, 0.27], "O 40": [0.16, -0.25, 0.01], "Si 44": [0.17, -0.1, -0.06], "O 47": [0.02, -0.25, 0.13], "Si 48": [0.0, -0.04, 0.27], "O 49": [0.27, -0.16, -0.22], "O 51": [0.04, -0.19, 0.24], "Si 53": [0.2, -0.08, -0.13], "Si 54": [0.01, -0.25, 0.15], "O 60": [0.14, -0.02, 0.23], "O 62": [0.16, -0.02, -0.36], "O 63": [-0.12, 0.1, 0.27], "Si 64": [0.11, -0.12, 0.19], "O 65": [0.11, -0.26, 0.02], "O 66": [0.35, 0.0, 0.01], "O 68": [0.1, -0.23, -0.09], "O 70": [0.27, -0.16, 0.06], "O 71": [0.15, -0.36, 0.1], "O 72": [0.2, -0.21, 0.43], "Si 73": [0.54, -0.05, 0.02], "O 76": [0.15, -0.13, 0.33], "Si 77": [0.06, -0.18, 0.22], "Si 78": [-0.03, -0.02, 0.21], "Si 79": [0.05, -0.19, 0.06], "Si 80": [-1.37, 2.06, 5.08], "O 83": [0.04, -0.2, 0.04], "F 84": [0.11, -0.4, 0.17], "O 85": [0.72, -0.47, -0.13], "F 87": [-0.16, 0.13, 0.24], "Si 88": [-0.07, 0.16, 0.16], "Si 89": [0.64, -0.56, -0.11], "O 90": [0.26, 0.21, 3.63], "O 91": [-0.62, 0.75, 0.19], "F 92": [1.34, -0.8, 0.36], "F 93": [0.66, 0.27, 0.03], "F 94": [-2.87, 4.14, 4.44]}}, "run_times": ["r²SCAN relaxation in VASP (95 atoms): 824 s on 16 vCPUs (Intel Xeon).", "single point in VASP (r²SCAN), 5 runs (92 to 95 atoms): 95 to 3,027 s each on 16 vCPUs (AMD EPYC).", "single points of a free atom or molecule in VASP, in several spin states (r²SCAN), 2 runs (2 to 3 atoms): 91 to 142 s each on 16 vCPUs (AMD EPYC).", "a leg of a r²SCAN trajectory in VASP, 14 runs (95 atoms): 2,345 to 7,211 s each on 16 vCPUs (AMD EPYC, Intel Xeon).", "single points in VASP (r²SCAN, r²SCAN+rVV10, PBEsol, RPBE), 2 runs (93 to 95 atoms): 478 to 996 s each on 16 vCPUs (AMD EPYC).", "single points of a free atom or molecule in VASP, in several spin states (r²SCAN, r²SCAN+rVV10, PBEsol, RPBE) (2 atoms): 77 s on 16 vCPUs (AMD EPYC).", "r²SCAN single point in VASP, with Bader's charges by critic2 (95 atoms): 151 s on 16 vCPUs (AMD EPYC).", "single points in VASP (r²SCAN, HSE06), 2 runs (93 to 95 atoms): 458 to 1,244 s each on 16 vCPUs (AMD EPYC).", "single points of a free atom or molecule in VASP, in several spin states (r²SCAN, HSE06) (2 atoms): 64 s on 16 vCPUs (AMD EPYC)."]}